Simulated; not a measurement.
{"material": "amorphous Ho₀.₉Ca₀.₁O₁.₄₅ on GaN", "family": "amorphous insulators on GaN and silicon carbide", "design": {"channel": "GaN", "host": "Ho", "guest": "Ca", "share": 0.1, "nitrogen": 0}, "what": "one cell of amorphous Ho₀.₉Ca₀.₁O₁.₄₅", "formula": "Ca4Ho36O58", "method": "Quenched from the melt with the learned potential PET-MAD, which also gave the vibrations, and relaxed with its cell in r²SCAN (our DFT code). The gap with vibrations is from one snapshot, so its difference from the gap at rest is noisy. A gap is at Γ. It passes over one filled level for every 20 anions, and up to as many empty ones that are spread over fewer than ten atoms. The optical permittivity is from r²SCAN in VASP.", "check_against_measurements": {"summary": "Barriers for holes were compared with 18 photoemission values from three groups, mostly of simple oxides on GaN. A change of insulator within one group's values was 0.63 eV off, against 1.03 eV for predicting no change, but among the metal oxides alone it was hardly better than predicting no change. Barriers for electrons failed the same check (1.6 eV off, no better than no change), and oxynitrides, the interface's own dipole and the other properties are unchecked.", "properties": {"barrier for holes": {"bar": "missed, with an error in a change of 0.63 eV, where 0.5 was allowed and predicting no change gives 1.03", "least_change_taken_as_resolved": "0.65 eV"}}, "failed": {"barrier for electrons": "an error in a change of 1.63 eV, against a bar of 0.50 and 1.60 for predicting no change"}}, "known_limit": "Against 12 measured cases on GaN and SiC, ten of this method's conduction edges were within about 0.8 eV, as often high as low. MgO's was about 3 eV too low, and that of an oxide of Al and Ti 1.5 eV too high. So a change in the barrier for electrons between insulators was no better than predicting none. Where our DFT code holds a lanthanide's 4f shell in the core, it uses pslibrary's PAW files with an added f projector. That projector was set by agreement with VASP, so a repeat in VASP isn't wholly independent.", "caveats": ["The learned potential treated Ho as Y. DFT has Ho with its 4f shell in the core, so the edges leave out any 4f levels.", "By our own rule, a cell is partly crystallised if its cations' strongest Bragg peak is over half a perfect crystal's. Glassy ones have 0.15 to 0.4 of it, and some lie between.", "The hybrid's gaps of these glasses can miss those of real films by about 2 eV either way. Silica's is 9.9 eV against a measured 8.9 (Afanas'ev and Stesmans, 2000), and MgO's barriers on GaN are 2.3 eV for holes and 0.1 for electrons, against a measured 1.2 and 2.8 (Supardan and colleagues, 2019)."], "quench_ps": 14.1, "partly_crystallised": false, "density_g_cm3": 7.779, "optical_permittivity_zz": 3.692, "gap_ev": {"r2scan": 3.739, "hse06": 4.734, "dielectric_dependent_pbe0": 5.652, "dielectric_dependent_pbe0_with_vibrations": 5.455}, "cations": {"Ca": {"anions_around": 5.0, "median_bond_angstrom": 2.317}, "Ho": {"anions_around": 5.917, "median_bond_angstrom": 2.255}}, "largest_force_left_ev_angstrom": 0.012, "structure_from_learned_potential": {"lattice_angstrom": [[11.548, 0.0, 0.0], [0.0, 11.548, 0.0], [0.0, 0.0, 11.548]], "sites_fractional": [["O", 0.8413, 0.4748, 0.4656], ["O", 0.8797, 0.6452, 0.1883], ["O", 0.6725, 0.2187, 0.3057], ["O", 0.3874, 0.1898, 0.8931], ["Ho", 0.8405, 0.8332, 0.2709], ["Ho", 0.8225, 0.1058, 0.6803], ["O", 0.9086, 0.2816, 0.3257], ["Ho", 0.9768, 0.667, 0.5483], ["Ho", 0.2775, 0.7553, 0.8144], ["O", 0.1588, 0.0604, 0.3528], ["O", 0.4351, 0.1599, 0.1989], ["Ho", 0.7773, 0.508, 0.6649], ["O", 0.3918, 0.6395, 0.1917], ["O", 0.6804, 0.1174, 0.5411], ["O", 0.9062, 0.9369, 0.9649], ["Ca", 0.2364, 0.1598, 0.505], ["Ho", 0.5631, 0.6767, 0.8138], ["O", 0.9954, 0.9199, 0.2159], ["Ho", 0.0904, 0.9206, 0.6684], ["Ho", 0.0527, 0.6049, 0.1149], ["O", 0.4224, 0.1106, 0.4408], ["O", 0.5778, 0.8781, 0.4424], ["Ho", 0.0262, 0.2714, 0.9716], ["O", 0.6179, 0.6049, 0.628], ["Ho", 0.4341, 0.936, 0.5624], ["Ho", 0.5041, 0.1957, 0.0318], ["Ho", 0.7687, 0.0424, 0.0302], ["O", 0.1444, 0.3239, 0.5084], ["Ca", 0.348, 0.3818, 0.8581], ["O", 0.841, 0.691, 0.6844], ["O", 0.3841, 0.6115, 0.4497], ["Ho", 0.0746, 0.9791, 0.034], ["Ho", 0.1387, 0.8601, 0.3267], ["Ca", 0.7021, 0.7865, 0.5729], ["Ho", 0.9753, 0.1001, 0.3044], ["Ho", 0.7492, 0.3112, 0.8685], ["Ho", 0.3048, 0.7699, 0.0894], ["O", 0.1896, 0.6522, 0.9653], ["Ho", 0.8648, 0.8048, 0.8396], ["O", 0.5755, 0.0115, 0.0078], ["O", 0.3912, 0.6111, 0.7444], ["Ho", 0.589, 0.8249, 0.0779], ["Ho", 0.0479, 0.298, 0.6737], ["Ho", 0.7648, 0.2882, 0.473], ["Ho", 0.7609, 0.5803, 0.3232], ["O", 0.1307, 0.3837, 0.8502], ["O", 0.3225, 0.8607, 0.4053], ["O", 0.9284, 0.1482, 0.1148], ["O", 0.6866, 0.8279, 0.8914], ["O", 0.1175, 0.5826, 0.4452], ["O", 0.4079, 0.4169, 0.269], ["O", 0.0739, 0.8276, 0.5021], ["O", 0.7224, 0.3207, 0.6769], ["O", 0.4165, 0.3498, 0.6822], ["O", 0.7224, 0.5034, 0.8473], ["Ho", 0.0288, 0.4152, 0.3987], ["Ho", 0.6611, 0.0331, 0.3666], ["O", 0.6705, 0.1241, 0.8011], ["O", 0.5504, 0.8379, 0.6907], ["Ho", 0.3446, 0.0174, 0.2671], ["O", 0.1103, 0.7049, 0.7077], ["O", 0.6, 0.6391, 0.0102], ["O", 0.6985, 0.4634, 0.1822], ["O", 0.4473, 0.8711, 0.1926], ["Ho", 0.515, 0.5072, 0.1298], ["Ho", 0.2634, 0.0777, 0.8212], ["O", 0.1646, 0.9123, 0.8667], ["O", 0.9185, 0.2156, 0.5636], ["O", 0.1472, 0.1114, 0.6744], ["O", 0.8786, 0.395, 0.0171], ["O", 0.223, 0.9285, 0.1474], ["O", 0.4277, 0.8066, 0.9278], ["O", 0.7155, 0.9391, 0.1809], ["O", 0.2826, 0.8699, 0.6585], ["O", 0.9364, 0.6464, 0.9425], ["O", 0.169, 0.7021, 0.2197], ["Ho", 0.7975, 0.2991, 0.1709], ["Ho", 0.4665, 0.5027, 0.5855], ["O", 0.9759, 0.4812, 0.6724], ["O", 0.8332, 0.7247, 0.4293], ["O", 0.8398, 0.9963, 0.3812], ["O", 0.5724, 0.3578, 0.4946], ["Ho", 0.7788, 0.564, 0.02], ["O", 0.9023, 0.9354, 0.7008], ["Ho", 0.547, 0.2189, 0.6526], ["Ho", 0.5542, 0.9701, 0.827], ["Ho", 0.0594, 0.5634, 0.8226], ["Ca", 0.2434, 0.7104, 0.5431], ["O", 0.9168, 0.226, 0.8222], ["O", 0.1475, 0.1347, 0.9651], ["O", 0.4364, 0.0632, 0.7007], ["O", 0.6979, 0.2224, 0.0306], ["Ho", 0.2678, 0.5411, 0.3042], ["O", 0.64, 0.7066, 0.2529], ["O", 0.4866, 0.3865, 0.9963], ["Ho", 0.4756, 0.7497, 0.3382], ["Ho", 0.4904, 0.2713, 0.3442], ["O", 0.1058, 0.459, 0.2229]]}, "structure_after_r2scan": {"lattice_angstrom": [[11.5, 0.072, 0.03], [0.072, 11.468, 0.11], [0.03, 0.11, 11.374]], "sites_fractional": [["O", 0.8385, 0.4728, 0.4639], ["O", 0.8796, 0.6475, 0.1855], ["O", 0.6713, 0.2202, 0.3064], ["O", 0.3809, 0.1918, 0.8976], ["Ho", 0.8429, 0.8359, 0.2674], ["Ho", 0.8222, 0.1081, 0.6835], ["O", 0.9098, 0.2818, 0.3243], ["Ho", 0.9796, 0.6717, 0.5482], ["Ho", 0.2805, 0.7512, 0.816], ["O", 0.1593, 0.0604, 0.352], ["O", 0.4392, 0.1579, 0.2007], ["Ho", 0.7804, 0.5086, 0.6612], ["O", 0.3928, 0.6402, 0.1913], ["O", 0.6815, 0.1163, 0.5425], ["O", 0.9057, 0.9298, 0.9713], ["Ca", 0.2347, 0.1597, 0.504], ["Ho", 0.5671, 0.6736, 0.8126], ["O", 0.998, 0.9222, 0.2181], ["Ho", 0.0929, 0.9209, 0.672], ["Ho", 0.0547, 0.6096, 0.1135], ["O", 0.4216, 0.1089, 0.4424], ["O", 0.5758, 0.879, 0.4397], ["Ho", 0.0218, 0.2708, 0.9704], ["O", 0.6208, 0.6046, 0.6209], ["Ho", 0.4346, 0.9365, 0.5632], ["Ho", 0.5039, 0.1942, 0.031], ["Ho", 0.7652, 0.041, 0.0249], ["O", 0.1426, 0.3248, 0.5075], ["Ca", 0.3454, 0.3842, 0.8595], ["O", 0.8415, 0.6919, 0.6849], ["O", 0.3836, 0.608, 0.4487], ["Ho", 0.0725, 0.9794, 0.0345], ["Ho", 0.141, 0.8612, 0.3274], ["Ca", 0.7036, 0.7874, 0.5695], ["Ho", 0.9757, 0.0998, 0.3048], ["Ho", 0.7446, 0.3143, 0.8698], ["Ho", 0.3056, 0.7737, 0.0885], ["O", 0.191, 0.6487, 0.9644], ["Ho", 0.8663, 0.8044, 0.8404], ["O", 0.5729, 0.0094, 0.0081], ["O", 0.3959, 0.6086, 0.7453], ["Ho", 0.5894, 0.8229, 0.0797], ["Ho", 0.048, 0.2979, 0.6747], ["Ho", 0.7633, 0.2885, 0.4721], ["Ho", 0.7619, 0.5832, 0.3207], ["O", 0.1271, 0.3825, 0.8491], ["O", 0.3236, 0.8601, 0.4064], ["O", 0.9269, 0.1461, 0.1138], ["O", 0.689, 0.8271, 0.8925], ["O", 0.1174, 0.5847, 0.4444], ["O", 0.4059, 0.4155, 0.2686], ["O", 0.0748, 0.8314, 0.5043], ["O", 0.7202, 0.3212, 0.6771], ["O", 0.4167, 0.3498, 0.6837], ["O", 0.7202, 0.5074, 0.8448], ["Ho", 0.0255, 0.4178, 0.3989], ["Ho", 0.6612, 0.0336, 0.3655], ["O", 0.6693, 0.1229, 0.805], ["O", 0.5521, 0.8358, 0.69], ["Ho", 0.3446, 0.0166, 0.2672], ["O", 0.1114, 0.7062, 0.7092], ["O", 0.6, 0.6382, 0.0102], ["O", 0.6995, 0.4647, 0.1823], ["O", 0.4446, 0.8696, 0.1915], ["Ho", 0.5161, 0.5061, 0.1293], ["Ho", 0.2644, 0.0752, 0.8235], ["O", 0.1672, 0.9088, 0.8715], ["O", 0.9178, 0.2189, 0.5659], ["O", 0.1475, 0.1117, 0.6767], ["O", 0.872, 0.3928, 0.0137], ["O", 0.2239, 0.9325, 0.1473], ["O", 0.4295, 0.8067, 0.9263], ["O", 0.7137, 0.9414, 0.1809], ["O", 0.2839, 0.8689, 0.6593], ["O", 0.9375, 0.6445, 0.9419], ["O", 0.1696, 0.7054, 0.2176], ["Ho", 0.7956, 0.2969, 0.1708], ["Ho", 0.4704, 0.5013, 0.5855], ["O", 0.9779, 0.4836, 0.6687], ["O", 0.8364, 0.725, 0.4263], ["O", 0.839, 0.9959, 0.3799], ["O", 0.5708, 0.355, 0.4948], ["Ho", 0.7795, 0.5635, 0.019], ["O", 0.9061, 0.939, 0.7058], ["Ho", 0.5472, 0.2179, 0.6541], ["Ho", 0.5541, 0.9663, 0.8274], ["Ho", 0.0592, 0.5626, 0.822], ["Ca", 0.2458, 0.7092, 0.5446], ["O", 0.9126, 0.2272, 0.8235], ["O", 0.1424, 0.1334, 0.9601], ["O", 0.4364, 0.0626, 0.7032], ["O", 0.6963, 0.22, 0.0321], ["Ho", 0.2673, 0.5419, 0.3036], ["O", 0.6391, 0.7091, 0.2524], ["O", 0.4914, 0.3865, 0.9948], ["Ho", 0.4745, 0.7487, 0.3394], ["Ho", 0.489, 0.2688, 0.3457], ["O", 0.1046, 0.4628, 0.224]]}, "run_times": ["r²SCAN and HSE06 on the channel's crystal in our DFT code (4 atoms): 11 s on 16 vCPUs (Intel Xeon).", "melt, quench and vibrations of the glass with PET-MAD, 6 runs (98 atoms): 780 to 1,859 s each on 4 vCPUs (AMD EPYC, Intel Xeon).", "r²SCAN relaxation of the glass in our DFT code, 6 runs (98 atoms): 123 to 684 s each on 16 vCPUs (AMD EPYC).", "levels of the glass in our DFT code, once with HSE06 and twice with dielectric-dependent PBE0, 6 runs (98 atoms): 219 to 588 s each on 16 vCPUs (AMD EPYC, Intel Xeon).", "melt and quench of the insulator on the channel with PET-MAD, 10 runs (280 atoms): 613 to 1,698 s each on 16 vCPUs (AMD EPYC, Intel Xeon).", "r²SCAN relaxation of the stack in our DFT code, 10 runs (370 atoms): 505 to 1,003 s each on 16 vCPUs (AMD EPYC, Intel Xeon)."]}